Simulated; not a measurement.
{"formula": "NiPtGa", "space_group": "Pnma", "property": "optical response and colour of a metal", "method": {"name": "r²SCAN", "program": "dft", "known_error": "In our tests on 21 metals, its reflectance near 633 nm missed the measured one by 4 percentage points in the median, but by 19 to 28 in copper, TiN and AuAl₂, and in an earlier test by 38 in VN."}, "notes": ["The spectrum is that of independent particles, without local fields or spin–orbit coupling. The free electrons' damping isn't calculated, but taken as 0.1 eV. The transitions between bands are smeared by 0.1 eV, and their lifetimes, which would smooth peaks and dips, are left out.", "A reflectance is a flat surface's at normal incidence, and the colour is that of its mirror reflection in daylight. They and ε are means over polarisations. The film is free-standing and has that mean ε, and the sunlight is AM1.5G. The sphere is far smaller than the wavelength, and a value for a range is a mean over photon energy.", "The lowest plasmon is taken as the first energy at which ε₁ rises through zero with an ε₂ under 2, or under 5 if that zero is sharp. The strongest peak of energy loss can lie far higher. Over 8 eV ε₁ often grazes zero, so the plasmon can be many eV wide, and another zero could have counted. Its energy hasn't been tested against measurement."], "caution": "The crystal's structure or ground state is in some doubt; see the notes after the results.", "structure": {"cell": {"a": 5.412, "b": 3.91, "c": 7.502}, "sites": [["Ni", "4c", 0.1614, 0.25, 0.0692], ["Pt", "4c", 0.0461, 0.25, 0.7186], ["Ga", "4c", 0.213, 0.25, 0.3985]], "relaxed_in": "r²SCAN", "starting_structure": "a calculated one from the Open Quantum Materials Database"}, "values": {"unscreened_plasma_energy_of_free_electrons_eV": 4.04, "least_unscreened_plasma_energy_over_polarisations_eV": 2.59, "polarisation_of_plasmon_and_onset": "along c", "lowest_plasmon_eV": 14.74, "interband_onset_eV": null, "reflectance_percent": {"450 nm": 47, "550 nm": 57, "633 nm": 60, "650 nm": 61}, "permittivity_at_633_nm": {"ε1": -4.6, "ε2": 22}, "interband_ε2": {"0.5 eV": 52, "0.75 eV": 37, "1 eV": 39, "1.25 eV": 39, "1.5 eV": 30, "2 eV": 21, "3 eV": 11, "5 eV": 7.0}, "plasmonic_quality_−ε1/ε2_at_633_nm": 0.21, "colour_CIELAB": {"L*": 80, "a*": 1, "b*": 9, "C*": 9}, "sunlight_absorbed_by_an_opaque_piece_percent": 40, "daylight_through_a_10_nm_film_percent": 26, "width_of_hyperbolic_range_eV": 0.0, "absorption_of_a_small_sphere_in_water_um2_per_um3": {"400 to 700 nm": 18, "700 to 1350 nm": 4.0}, "mean_interband_ε2_from_800_to_2500_nm": 39}, "ground_state": {"method": "r²SCAN", "program": "dft", "energy_above_hull_meV_per_atom": 18, "magnetic_order": "none"}, "notes_on_the_results": {"notes": ["The free electrons' plasma energy is 4.04 eV (2.6 along a, 4.0 along b and 5.1 along c). The plasmon is given for light polarised along c, where the crystal conducts best. That polarisation's ε₁ first rises through zero at 2.87 eV, but with an ε₂ of 9.2 that is too damped to count as a plasmon. The lowest zero that is sharp, or has little loss, is the plasmon at 14.74 eV.", "Up to 8 eV, the mean ε₂ of the transitions between bands has a local peak of 8.7 at 6.4 eV. For light polarised along c, the ε₂ of the transitions between bands is already over 1 at 0.3 eV, the lowest energy that is looked at, so no onset is given. A clear window, in which it stays under 1 just above the plasmon, is looked for only where the plasmon lies under 5 eV.", "At 633 nm, depending on the polarisation, it reflects 58% along a, 60% along b and 62% along c, a contrast of 4 points.", "The absorption of a small sphere of it in water has no strong, clear peak between 0.5 and 5 eV, but rises to 50 μm² per μm³ by 5 eV. The sphere's plasmon needs ε₁ near −3.5 and a small ε₂.", "From 2.88 eV to 4.75 eV, ε₁ is negative for one polarisation and positive for another, and that is the widest of several such stretches. But to count as hyperbolic it has to be larger in size than ε₂ in both, and no such range is 0.05 eV wide. Within that stretch it comes nearest at 4.07 eV, where ε is 1.5 + 8.6i along a, −1.5 + 8.7i along b and 0.45 + 8.3i along c.", "The remaining notes are on the crystal's structure and ground state.", "Another structure of this formula, one from OQMD in space group C2/m, lies 7 meV per atom below the crystal."]}, "run_times": {"this_property": ["r²SCAN single point with independent-particle optics (12 atoms, 360 k-points, 90-point k-mesh for the optics, 191 bands, k·p interpolation between the k-points): 2.4 min on 4 vCPUs (AMD EPYC)."]}}